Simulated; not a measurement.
{"formula": "AgPtAsS2", "space_group": "Cmc2_1", "property": "second-order optical susceptibility", "method": {"name": "r²SCAN perturbation theory to third order, for the electrons at low frequency with the ions held", "program": "The DFT code, with our own scripts for the figures over directions", "known_error": "The error of these figures isn't known, since our tests against measurement counted no such run."}, "notes": ["The response has local fields but no excitons, and keeps r²SCAN's own gap, which is about 0.4 eV on its k-mesh, though a mesh can miss the band edges.", "The values leave out spin–orbit coupling.", "The remaining notes are on the crystal's structure and ground state.", "r²SCAN puts Cu's and Ag's filled d levels too high, so such a compound's gap is typically 0.6 to 1.1 eV too narrow, and can close."], "caution": "Some of these results are doubtful; see the notes after them.", "structure": {"cell": {"a": 3.789, "b": 17.255, "c": 5.93}, "sites": [["Ag", "4a", 0, 0.0373, 0], ["Pt", "4a", 0, 0.316, 0.0099], ["As", "4a", 0, 0.2676, 0.4019], ["S", "4a", 0, 0.0989, 0.6107], ["S", "4a", 0, 0.3695, 0.6374]], "relaxed_in": "r²SCAN", "starting_structure": "a calculated one, made by putting other elements into a structure from the Materials Project or the Crystallography Open Database and relaxing it with the learned potential PET-OMat"}, "values": {"powder_d_pm_per_V": null, "largest_d_with_pump_and_harmonic_polarised_alike_pm_per_V": null}, "ground_state": {"method": "r²SCAN", "program": "dft", "energy_above_hull_meV_per_atom": 0, "magnetic_order": "none"}, "notes_on_the_results": {"notes": ["This run failed a check, so its figures are only in these notes, as calculated, and aren't given as values. In r²SCAN the gap is only 0.24 eV, under our limit of 0.3 eV, below which a response of third order may be far off. In r²SCAN the least direct gap is only 0.61 eV, under our limit of 0.7 eV, below which a response of third order depends strongly on the gap, and may not be converged.", "d = χ⁽²⁾/2 in pm/V, with x, y and z along a, b and c: d₃₂ = +238, d₃₁ = −44.3, d₃₃ = +31.6, and symmetry gives the rest.", "Kurtz and Perry's root mean square over orientations, as for a powder, is 156 pm/V. With the pump and its harmonic polarised alike, d reaches 282 pm/V, at θ = 54° from z and φ = 90° from x.", "The electrons' refractive index at low frequency is 4.148 for light polarised along a, 3.768 along b and 4.037 along c. Miller's ratio, the powder's d over the cube of the mean susceptibility of 14.9, is 0.047 pm/V. The run bounds its own numerical error at 1.77 pm/V in an entry of d."]}, "run_times": {"this_property": ["r²SCAN DFPT Raman tensors and χ⁽²⁾ with their ground state (10 atoms, 48 k-points, 1,296-point k-mesh for the density and further k-points of its own for the field's response): 26 min on 16 vCPUs (Intel Xeon)."]}}